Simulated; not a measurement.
{"formula": "C26H36N4O6", "space_group": "P-1", "property": "band gap", "method": {"name": "HSE06, without phonons or spin–orbit coupling, but for the values that name the coupling", "program": "dft", "known_error": "In our tests on crystals of molecules or rare-gas atoms, HSE06's gap was 2 to 4.6 eV narrower than our G₀W₀'s and 3.8 narrower than one measured band gap, though 0.3 above one edge of absorption."}, "notes": ["Coordinates of k are in the reciprocal axes of the conventional cell."], "values": {"band_gap_eV": 4.79, "gap_type": "indirect, but nearly direct", "valence_top_at": "zone-boundary point k = (0, 0.5, 0.5)", "conduction_bottom_at": "Γ", "least_direct_gap_eV": 4.81, "least_direct_gap_at": "zone-boundary point k = (0, 0.5, 0.5)", "band_gap_with_spin_orbit_eV": 4.8}, "structure": {"cell": {"a": 5.116, "b": 11.088, "c": 11.567, "alpha": 69.81, "beta": 79.05, "gamma": 77.31}, "sites": [["C", "2i", 0.014, 0.351, 0.2495], ["C", "2i", 0.0253, 0.9495, 0.176], ["C", "2i", 0.0407, 0.7206, 0.6266], ["C", "2i", 0.087, 0.0161, 0.0373], ["C", "2i", 0.1264, 0.6605, 0.8367], ["C", "2i", 0.2015, 0.9798, 0.2508], ["C", "2i", 0.2382, 0.7996, 0.5925], ["C", "2i", 0.3268, 0.8735, 0.4614], ["C", "2i", 0.368, 0.8051, 0.6856], ["C", "2i", 0.4332, 0.3459, 0.7922], ["C", "2i", 0.4344, 0.454, 0.5585], ["C", "2i", 0.436, 0.5657, 0.327], ["C", "2i", 0.4428, 0.6648, 0.0958], ["H", "2i", 0.0536, 0.1004, 0.5852], ["H", "2i", 0.0525, 0.8435, 0.1961], ["H", "2i", 0.0662, 0.2865, 0.4428], ["H", "2i", 0.0576, 0.1219, 0.0181], ["H", "2i", 0.0913, 0.6076, 0.9349], ["H", "2i", 0.159, 0.417, 0.2186], ["H", "2i", 0.1867, 0.0196, 0.7928], ["H", "2i", 0.1721, 0.0853, 0.2329], ["H", "2i", 0.2159, 0.3803, 0.809], ["H", "2i", 0.2184, 0.4925, 0.5733], ["H", "2i", 0.2205, 0.6052, 0.3412], ["H", "2i", 0.3002, 0.9858, 0.0071], ["H", "2i", 0.4153, 0.949, 0.2236], ["H", "2i", 0.4456, 0.4707, 0.3157], ["H", "2i", 0.4574, 0.7417, 0.9189], ["H", "2i", 0.4487, 0.2474, 0.7876], ["H", "2i", 0.445, 0.3598, 0.545], ["H", "2i", 0.5183, 0.8678, 0.6617], ["O", "2i", 0.2611, 0.6067, 0.1016], ["O", "2i", 0.4375, 0.1059, 0.571], ["O", "2i", 0.4508, 0.2578, 0.0096], ["N", "2i", 0.1409, 0.9127, 0.3827], ["N", "2i", 0.3123, 0.7382, 0.8051]], "relaxed_in": "r²SCAN+rVV10", "starting_structure": "a measured one from the Crystallography Open Database"}, "ground_state": {"method": "r²SCAN+rVV10", "program": "dft", "energy_above_hull_meV_per_atom": 127, "band_gap_eV": 3.74, "magnetic_order": "none"}, "notes_on_the_results": {"notes": ["The gap with spin–orbit coupling is HSE06's, plus the 0.01 eV that the coupling adds to the gap in r²SCAN on this structure.", "The remaining notes are on the crystal's structure and ground state.", "Its volume ends 7% smaller than in the measured structure from which it began. The calculation leaves out thermal and zero-point expansion."]}, "run_times": {"this_property": ["HSE06 single point with band energies (72 atoms, 12 k-points, bands at 4 k-points): 64 s on 32 vCPUs (Intel Xeon).", "r²SCAN single point, 2 runs (72 atoms): 14 s (16 k-points) and 62 s (80 k-points) on 16 vCPUs (Intel Xeon).", "r²SCAN single point with band energies, 2 runs (72 atoms, 16 k-points): 17 s (bands at 81 k-points) and 30 s (bands at 38 k-points) on 16 vCPUs.", "r²SCAN+SOC single point with band energies (72 atoms, 16 k-points, with a search for the band edges over many further k-points): 24 s on 16 vCPUs (AMD EPYC).", "Together these used 73 vCPU-minutes.", "Of these, the runs added for a study of the band edges with spin–orbit coupling (methods run: r²SCAN, r²SCAN+SOC) used 39 vCPU-minutes.", "A calculation may also rest on runs that weren't added for it."]}}